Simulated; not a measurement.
{"fragment": "MoCl4", "formula": "MoCl4", "face": "Mo₃Si(110)", "about": "Part of a network of reactions for the thermal atomic layer deposition of Mo3Si on itself. The slab was cut from the crystal at rev-vdW-DF2's lattice (a = 4.891 Å), and is 6.7 Å thick, with its lowest 44% of atoms held and Si outermost. In rev-vdW-DF2 it had the lowest surface energy of 15 endings of 5 low-index faces that aren't polar, each in its smallest cell, at chemical potentials midway between those of the film's equilibria with its two neighbouring solids. In rev-vdW-DF2's tests of this slab with Cl, CO and an adatom, a finer k-mesh than the energies' moved an energy of adsorption by up to 0.008 eV (0.5%), a wider cell (where the site was the same) by 0.005 eV (0.3%), and more held layers by 0.05 eV (3.1%), where the percentages are of those energies' mean size.", "method": "Plane-wave PAW DFT. rev-vdW-DF2 made the structures and vibrations, from starts that learned potentials proposed, and r²SCAN+rVV10, optB88-vdW and RPBE are single points on those structures. optB88-vdW is close kin to rev-vdW-DF2, so their agreement shows little, and RPBE has no dispersion, so it binds large fragments too weakly. A star marks what is adsorbed. Each fragment is alone in its cell on a clean face, where a film that grows is crowded and rough. Energies are electronic, with no zero-point energy unless they say so. The slab is Mo48Si24, with its lowest 32 atoms held, in a cell of 1.35 nm² by 22.5 Å, with a dipole correction. Its k-mesh is 2×2 shifted for structures and 3×3 shifted for energies, which are extrapolated from a Gaussian smearing of 0.2 eV. Each energy had a search for lower electronic states. rev-vdW-DF2's also tested for a magnet, and the other methods have spin only where it found one. Free molecules and solids were relaxed in rev-vdW-DF2 too, in cells and meshes of their own, and each method has one cutoff for them and the slab. Atoms count as bonded within 1.22 times the sum of their covalent radii plus 0.1 Å, and hollows of different stacking aren't told apart. Wavenumbers are with the slab held still, so by the reduced mass the stretch of a bond to one of its atoms is too low, by up to about half where that atom is much the lighter.", "search": "The learned potential PET-MAD relaxed 112 starts, which were made by bringing the free molecule down onto the face, and as that could put its centre on the slab, 72 more that were docked. It then tried 96 changes to the lowest. Another learned potential relaxed 144 more starts. DFT relaxed 5 of the proposed structures.", "known_errors": ["Against 9 binding energies of H, O and small molecules on Ru, Rh and Ir, derived from measurements, the mean absolute error was 0.33 eV (29% of the mean size) in rev-vdW-DF2, 0.49 (43%) in r²SCAN+rVV10, 0.33 (29%) in optB88-vdW and 0.29 (25%) in RPBE. In rev-vdW-DF2, all of them were too strong. RPBE's error is mostly that of NH₃ and two alkanes, which it binds too weakly or not at all. In rev-vdW-DF2, 7 differences between them of over 0.2 eV (0.61 on average) were 25% off, and 100% had the right sign. So rev-vdW-DF2 missed our pass mark (0.2 eV and 25%, with differences under 50% off and 85% right in sign). Trends between faces are barely tested. No measured case had a halogen, a precursor or a large ligand, or was on Mo or a compound.", "In all 26 whole reactions that were checked against tabulated enthalpies (of metal halides, carbonyls and RuO₄), all four methods put the way from the gaseous precursor to the film too far uphill, by a mean 1.6 to 1.9 eV a molecule (47% to 57% of the mean size). Their spread doesn't show this error, and how it's shared among the steps is unknown.", "A random 75 early fragments were searched again, about three times as hard and from another seed. In rev-vdW-DF2 that found a state over 0.1 eV lower (3% of a mean formation energy) in 6 of them, by at most 0.8 eV. The larger ones among them had had about 50 to 65 starts on PET-MAD, where later ones have 112."], "first_starts_that_became_something_else_on_PET-MAD": {"MoCl3* + Cl*": 39, "MoCl2* + 2 Cl*": 2}, "adsorption_energy_eV": {"reaction": "MoCl4(g) → MoCl4*", "unpaired_electrons_in_the_gas": 2, "rev-vdW-DF2": -3.28, "r²SCAN+rVV10": -2.98, "optB88-vdW": -3.21, "RPBE": -1.45, "range": "1.83 eV, 67% of their mean size (0.30 eV without RPBE)", "signs": "agree"}, "formation_energy_eV": {"reaction": "Mo(solid) + 4 HCl(g) → MoCl4* + 2 H2(g)", "rev-vdW-DF2": -3.74, "r²SCAN+rVV10": -3.81, "optB88-vdW": -4.01, "RPBE": -2.14, "range": "1.87 eV, 55% of their mean size (0.27 eV without RPBE)", "signs": "agree"}, "desorption": {"about": "Whole, by detailed balance with an ideal gas, assuming that every collision sticks with no barrier, on 15 sites a nm². It may react sooner. The adsorbate's atoms vibrate harmonically on a rigid slab, with imaginary modes and those under 50 cm⁻¹ raised to that, which understates the entropy of what is loosely bound.", "°C": [200, 300, 400], "rev-vdW-DF2_zero_point_change_on_adsorbing_eV": 0.03, "free_energy_of_adsorption_at_10_Pa_eV": {"rev-vdW-DF2": [-1.8, -1.51, -1.21], "r²SCAN+rVV10": [-1.5, -1.2, -0.91], "optB88-vdW": [-1.73, -1.44, -1.15], "RPBE": [0.03, 0.33, 0.62]}, "log10_rate_constant_per_s": {"rev-vdW-DF2": [-15.5, -9.6, -5.4], "r²SCAN+rVV10": [-12.2, -6.9, -3.2], "optB88-vdW": [-14.7, -9.0, -4.9], "RPBE": [4.1, 6.5, 8.3], "range": [19.6, 16.1, 13.7], "range_without_RPBE": [3.3, 2.7, 2.2]}}, "in_rev-vdW-DF2": {"bonded": "Mo to 3 Mo and 1 Si; Cl to 1 Si (×2); Cl to 1 Mo (×2)", "bonds_to_the_slab_Å": {"Mo1–Mo(s)": [2.39, 3.41, 3.41], "Mo1–Si(s)": [2.54], "Cl2–Si(s)": [2.36], "Cl3–Mo(s)": [2.57], "Cl4–Mo(s)": [2.57], "Cl5–Si(s)": [2.36]}, "own_bonds_Å": {"Mo1–Cl2": 2.52, "Mo1–Cl3": 2.48, "Mo1–Cl4": 2.48, "Mo1–Cl5": 2.52}, "bader_charge_e": -1.38, "bader_charges_e": {"Mo1": 0.93, "Cl2": -0.61, "Cl3": -0.55, "Cl4": -0.55, "Cl5": -0.61}, "work_function_eV": {"clean": 4.7, "with_it": 5.02}, "d_band_centre_of_the_bonded_atoms_when_clean_eV": -0.28, "largest_move_of_a_slab_atom_Å": 0.11, "wavenumbers_cm-1": "56 78 87 113 133 138 151 177 186 190 213 226 254 263 288", "poses_and_their_eV_above_it_on_the_structures_mesh": [["Mo to 3 Mo and 1 Si; Cl to 1 Si (×2); Cl to 1 Mo (×2)", 0.0], ["Mo to 2 Mo and 2 Si; Cl to 1 Mo (×2); Cl to 1 Si", 0.05], ["Mo to 3 Mo and 2 Si; Cl to 1 Mo (×2); Cl to 1 Si", 0.09], ["Mo to 3 Mo and 1 Si; Cl to 1 Mo (×3)", 0.17], ["Mo to 2 Mo and 2 Si; Cl to 1 Mo (×2); Cl to 1 Si (×2)", 0.18]], "structure_Å": "Mo1 0.00 0.00 1.59; Cl2 0.42 -2.39 2.30; Cl3 2.44 -0.01 2.04; Cl4 -0.83 2.30 2.04; Cl5 -2.39 -0.40 2.30; Mo(s) -0.48 -0.67 -0.65; Mo(s) 2.67 -0.45 -0.48; Mo(s) -1.31 2.37 -0.48; Si(s) 1.11 1.57 -0.07; Si(s) 1.10 -2.66 0.06; Si(s) -2.88 0.15 0.06"}, "run_times": ["a search for a fragment's poses with the learned potential PET-MAD (77 atoms): 916 s on 16 vCPUs (AMD EPYC).", "relaxations with a learned potential, and not DFT (77 atoms): 28 s on one shared H100.", "rev-vdW-DF2 relaxation of a slab, 6 runs (72 to 77 atoms): 31 to 219 s each on 16 vCPUs (AMD EPYC).", "rev-vdW-DF2 single point on a slab, with a search for lower electronic states, 4 runs (72 to 77 atoms): 19 to 366 s each on 16 vCPUs (AMD EPYC).", "r²SCAN+rVV10 single point on a slab, with a search for lower electronic states, 2 runs (72 to 77 atoms): 95 to 193 s each on 16 vCPUs (AMD EPYC).", "optB88-vdW single point on a slab, with a search for lower electronic states, 2 runs (72 to 77 atoms): 30 to 73 s each on 16 vCPUs (AMD EPYC).", "RPBE single point on a slab, with a search for lower electronic states, 2 runs (72 to 77 atoms): 37 to 39 s each on 16 vCPUs (AMD EPYC).", "rev-vdW-DF2 force constants of an adsorbate by finite differences in the DFT code (77 atoms): 614 s on 16 vCPUs (AMD EPYC)."]}